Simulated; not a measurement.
{"formula": "NaBaSbS3", "space_group": "P2_1/c", "property": "relaxed structure and formation energy", "method": {"name": "r²SCAN+rVV10", "program": "dft", "known_error": "On compounds with a large volume per atom in our tests, it missed measured formation enthalpies by 0.06 eV per atom and volumes by 1.7% on average. Its competing phases and elements may have used any of our builds. Put on one zero, their energies agreed within 0.13 meV per atom in nine of ten, but about one magnetic run in fifty ended in another state."}, "notes": ["A learned potential took the relaxation's first steps, and DFT finished it. No distortion of lower symmetry was looked for, except any that an order of spins or orbitals brings, so the crystal may be unstable against one.", "The values with spin–orbit coupling rest on a further run, with no atom moved. All the others leave it out.", "The hull is built from a list of measured and predicted phases of these elements, in the same method. Most of those were relaxed by a learned potential and then loosely by DFT, which in a few left the potential's cell as it was.", "A label such as S1 counts that element's sites, in the structure's order.", "The formation energy is relative to bcc Na, bcc Ba, rhombohedral Sb and orthorhombic S₈.", "Our list of phases has no other structure of this formula, so none was compared.", "The gap in r²SCAN+rVV10 is typically 20 to 30% too narrow, by our tests."], "values": {"formation_energy_eV_per_atom": -1.382, "energy_above_hull_meV_per_atom": 0, "cohesive_energy_eV_per_atom": 3.95, "band_gap_eV": 2.29, "gap_is_direct": true, "least_direct_gap_eV": 2.29, "density_g_per_cm3": 3.88, "volume_Å3_per_atom": 26.95, "magnetic_order": "none", "formation_energy_with_spin_orbit_eV_per_atom": -1.379, "band_gap_with_spin_orbit_eV": 2.22, "least_direct_gap_with_spin_orbit_eV": 2.22, "dimensions_of_bonding": 3, "is_polar": false, "nearest_neighbours_Å": {"Sb–S": 2.42, "Na–S": 2.77, "Ba–S": 3.13}, "neighbours": {"Na": "5 S at 2.77 to 3.06 Å", "Ba": "7 S at 3.13 to 3.30 Å", "Sb": "3 S (1 at 2.42, 1 at 2.45 and 1 at 2.46 Å) [SbS₃ trigonal pyramid]", "S1": "1 Sb at 2.46 Å, 1 Na at 2.86 Å and 3 Ba (1 at 3.13, 1 at 3.16 and 1 at 3.28 Å)", "S2": "1 Sb at 2.42 Å, 2 Na at 3.03 and 3.06 Å and 2 Ba at 3.17 and 3.24 Å", "S3": "1 Sb at 2.45 Å, 2 Na at 2.77 and 2.83 Å and 2 Ba at 3.18 and 3.30 Å"}, "shortest_distances_of_other_pairs_Å": {"Na–Sb": 3.71, "Sb–Sb": 3.82, "Ba–Sb": 3.94, "Na–Ba": 3.96}, "lowest_mixture_of_other_formulas": [{"formula": "Ba8Sb6S17", "space_group": "P2/c", "share_of_atoms": 0.574, "formation_energy_eV_per_atom": -1.506, "structure_is_from": "the Materials Project"}, {"formula": "Na3SbS3", "space_group": "P2_13", "share_of_atoms": 0.389, "formation_energy_eV_per_atom": -1.045, "structure_is_from": "the Materials Project"}, {"formula": "BaS", "space_group": "Fm-3m", "share_of_atoms": 0.037, "formation_energy_eV_per_atom": -2.448, "structure_is_from": "the Materials Project"}], "energy_above_that_mixture_meV_per_atom": -20}, "measured": ["Measured at an unlisted temperature: a = 6.067 Å, b = 14.232 Å, c = 7.778 Å and β = 105.58° (Abudurusuli et al., Chemical Communications, 2019; COD 7123273). The relaxed volume is the same. In the measured cell, the relaxed fractional coordinates put every atom within 0.03 Å of its measured place.", "Measured: volume 26.95 Å³/atom (296 K, diffraction)."], "structure": {"cell": {"a": 6.059, "b": 14.215, "c": 7.785, "beta": 105.29}, "sites": [["Na", "4e", 0.2471, 0.2098, 0.0674], ["Ba", "4e", 0.3319, 0.5816, 0.7266], ["Sb", "4e", 0.127, 0.5976, 0.1656], ["S", "4e", 0.1946, 0.0421, 0.8581], ["S", "4e", 0.2414, 0.7175, 0.3924], ["S", "4e", 0.2866, 0.1199, 0.3901]], "relaxed_in": "r²SCAN+rVV10", "before_relaxation": {"source": "a measured one from the Crystallography Open Database", "space_group": "P2_1/c", "cell": {"a": 6.067, "b": 14.232, "c": 7.778, "beta": 105.58}, "sites": [["Na", "4e", 0.2487, 0.2103, 0.0695], ["Ba", "4e", 0.3307, 0.5815, 0.7254], ["Sb", "4e", 0.1257, 0.5976, 0.1644], ["S", "4e", 0.1953, 0.0408, 0.8564], ["S", "4e", 0.2403, 0.7171, 0.39], ["S", "4e", 0.286, 0.1186, 0.3909]]}}, "notes_on_the_results": {"notes": ["Through its 5 S, Na shares edges with 4 Ba and 1 Sb, and corners with 4 Na (Na–S–Na 93 to 168°), 3 Ba and 3 Sb. Through its 7 S, Ba shares edges with 4 Na, 3 Ba and 2 Sb, and corners with 3 Na, 4 Ba and 3 Sb. Through its 3 S, Sb shares edges with 1 Na and 2 Ba, and corners with 3 Na and 3 Ba.", "The relaxed crystal is itself among the listed phases, and the Materials Project or the COD lists a sample in its space group.", "No moments survive from a start with parallel spins.", "The band gap is direct, at the zone-boundary point k = (0.5, 0, 0). Here k is in the reciprocal axes of the conventional cell."]}, "run_times": {"relaxation_and_ground_state": ["The learned potential PET-MAD, first guess at the structure, which DFT may not use (24 atoms): 14 s on 4 vCPUs (AMD EPYC).", "r²SCAN+rVV10 single point, 2 runs (24 atoms): 13 s (20 k-points, spin-polarised) and 25 s (72 k-points) on 16 vCPUs (AMD EPYC).", "r²SCAN+rVV10 single point (24 atoms, 12 k-points): 25 s on 4 vCPUs (AMD EPYC).", "r²SCAN+rVV10 relaxation (24 atoms, 20 k-points, 8 steps): 19 s on 16 vCPUs (AMD EPYC).", "r²SCAN+rVV10 single point with band energies, 3 runs (24 atoms, 20 k-points): from 11 s (bands at 15 k-points) to 18 s (bands at 50 k-points) on 16 vCPUs (AMD EPYC), summing to 45 s.", "r²SCAN+rVV10+SOC single point with band energies (24 atoms, 12 k-points, bands at 11 k-points): 32 s on 16 vCPUs (AMD EPYC).", "Together these used 38 vCPU-minutes."]}}